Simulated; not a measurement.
{"material": "amorphous Si₈₁Sc₁₁Y₈ oxide", "family": "silicate, aluminate and oxynitride glasses", "design": {"Al": 0, "Mg": 0, "Sr": 0, "La": 0, "Y": 8, "Sc": 11, "Ta": 0, "Ti": 0, "nitrogen": 0}, "nominal_atomic_percent": {"Si": 27.88, "Sc": 3.79, "Y": 2.75, "O": 65.58}, "method": "A learned potential (a NEP fitted to r²SCAN) cooled 16 melts of about 398 atoms from 4048 K at 7 K/ps in LAMMPS. Anions were kept from pairing in the melts, and any percentage of N in the name is of the anions. The densities and neighbours are the potential's, at 300 K, over the 16 that stayed amorphous. The mean coordination counts the anions around a cation, which lie within 2.75 Å of Sc, 2.1 Å of Si and 3 Å of Y. The neighbours are counted in the same way. The rest are means over small cells, which the potential quenched faster. r²SCAN in the DFT code relaxed the atoms without spin, in a cell whose volume the potential had set, and HSE06 was run on the result. A gap lies between a cell's highest filled and lowest empty levels at Γ, so tail and defect states count. The formation energy is from the elements' crystals and O₂ and N₂ molecules, with no correction. The quench is many orders of magnitude faster than any real melt's, and the glass has no hydrogen or pores, so a deposited film may be denser or lighter. This composition may crystallise or unmix when it is really melted.", "check_against_measurements": {"summary": "This method's density was compared with 56 measurements on bulk silicate, aluminate and oxynitride glasses, of which 23 were new after the potential's last refit. It was 4% low on average and 11% low at worst, in the only glass with Ta, and a change between two glasses was off by 3.7% (root mean square). Only one glass had Ti, and every one with nitrogen also had Mg, Sr, Sc, Y or La. The number density is the same quantity over the known mean mass, so it has the same errors. No deposited film was compared, and nor was any gap, formation energy or coordination number.", "properties": {"density": {"bar": "met", "least_change_taken_as_resolved": "8%"}, "number density": {"bar": "met", "least_change_taken_as_resolved": "8%"}}}, "density_g_per_cm3": {"mean": 2.516, "standard_error": 0.01}, "atoms_per_nm3": {"mean": 67.412, "standard_error": 0.273}, "mean_coordination": {"mean": 4.298, "standard_error": 0.008}, "formation_energy_ev_per_atom": {"mean": -3.041, "standard_error": 0.014}, "r2scan_gap_ev": {"mean": 4.773, "standard_error": 0.127}, "hse06_gap_ev": {"mean": 6.005, "standard_error": 0.135}, "each_glass_density_g_per_cm3": [2.512, 2.581, 2.53, 2.427, 2.485, 2.502, 2.496, 2.478, 2.503, 2.591, 2.542, 2.539, 2.489, 2.52, 2.499, 2.557], "neighbours": {"Sc": {"O": {"number": 5.204, "distance_angstrom": 2.127}}, "Si": {"O": {"number": 4.001, "distance_angstrom": 1.627}}, "Y": {"O": {"number": 6.062, "distance_angstrom": 2.361}}}, "small_cells": {"asked": 6, "relaxed": 6, "with_hse06": 6, "whose_relaxation_ended_early": 0, "with_crystalline_order": 0}, "run_times": ["a learned potential's quench at 7 K/ps in LAMMPS, 4 melts to a run, 4 runs (398 to 401 atoms): 4,592 to 4,696 s each on 4 vCPUs (AMD EPYC, Intel Xeon).", "a learned potential's quench of 6 small cells in LAMMPS (81 atoms): 209 s on 4 vCPUs (AMD EPYC).", "r²SCAN relaxation, 6 runs (79 to 81 atoms): 36 to 65 s each on 16 vCPUs (AMD EPYC).", "r²SCAN single point, 6 runs (79 to 81 atoms): 6 to 15 s each on 16 vCPUs (AMD EPYC, Intel Xeon).", "HSE06 single point, 6 runs (79 to 81 atoms): 15 to 38 s each on 16 vCPUs (AMD EPYC, Intel Xeon)."]}